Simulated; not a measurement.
{"formula": "TiTa2Mo6", "space_group": "P-31m", "property": "relaxed structure and formation energy", "method": {"name": "r²SCAN", "program": "dft", "known_error": "On alloys and other crystals with few anions or none in our tests, it missed measured formation enthalpies by 0.05 eV per atom and volumes by 1.5% on average. Its competing phases and elements may have used any of our builds. Put on one zero, their energies agreed within 0.13 meV per atom in nine of ten, but about one magnetic run in fifty ended in another state."}, "notes": ["A learned potential took the relaxation's first steps, and DFT finished it. No distortion of lower symmetry was looked for, except any that an order of spins or orbitals brings, so the crystal may be unstable against one.", "The values with spin–orbit coupling rest on a further run, with no atom moved. All the others leave it out.", "The hull is built from a list of measured and predicted phases of these elements, in the same method. Most of those were relaxed by a learned potential and then loosely by DFT, which in a few left the potential's cell as it was.", "In our tests the cohesive energies of 22 transition metals missed by 0.4 eV per atom on average, and a compound carries its elements' errors in proportion.", "The states at the Fermi level are averaged over about 0.1 eV.", "The formation energy is relative to ω-Ti (lower in r²SCAN than its usual form), bcc Ta and bcc Mo.", "Our list of phases has no other structure of this formula, so none was compared."], "values": {"formation_energy_eV_per_atom": -0.116, "energy_above_hull_meV_per_atom": 60, "cohesive_energy_eV_per_atom": 6.16, "band_gap_eV": 0.0, "states_at_fermi_level_per_eV_per_atom": 0.64, "unenhanced_sommerfeld_coefficient_mJ_per_K2_per_mol_of_atoms": 1.52, "density_g_per_cm3": 11.28, "volume_Å3_per_atom": 16.11, "magnetic_order": "none", "formation_energy_with_spin_orbit_eV_per_atom": -0.118, "band_gap_with_spin_orbit_eV": 0.0, "states_at_fermi_level_with_spin_orbit_per_eV_per_atom": 0.64, "dimensions_of_bonding": 3, "is_polar": false, "nearest_neighbours_Å": {"Mo–Mo": 2.7, "Ti–Mo": 2.74, "Ta–Mo": 2.76}, "neighbours": {"Ti": "12 Mo (6 at 2.74 and 6 at 3.15 Å) and 2 Ti at 2.81 Å", "Ta": "12 Mo (6 at 2.76 and 6 at 3.17 Å) and 2 Ta at 2.81 Å", "Mo": "8 Mo (5 at 2.70 to 2.81 and 3 at 3.21 to 3.25 Å), 2 Ti at 2.74 and 3.15 Å and 4 Ta (2 at 2.76 and 2 at 3.17 Å)"}, "lowest_mixture_of_other_formulas": [{"formula": "TiTaMo4", "space_group": "Cmmm", "share_of_atoms": 0.444, "formation_energy_eV_per_atom": -0.172, "structure_is_from": "Alexandria"}, {"formula": "Ta2Mo3", "space_group": "I4/mmm", "share_of_atoms": 0.37, "formation_energy_eV_per_atom": -0.199, "structure_is_from": "Alexandria"}, {"formula": "TiMo4", "space_group": "R-3m", "share_of_atoms": 0.185, "formation_energy_eV_per_atom": -0.137, "structure_is_from": "OQMD"}], "energy_above_that_mixture_meV_per_atom": 60}, "structure": {"cell": {"a": 7.721, "c": 2.809}, "sites": [["Ti", "1a", 0, 0, 0], ["Ta", "2c", "1/3", "2/3", 0], ["Mo", "6k", 0.3313, 0, 0.3457]], "relaxed_in": "r²SCAN", "before_relaxation": {"source": "a calculated one from the Alexandria database", "space_group": "P-31m", "cell": {"a": 7.74, "c": 2.83}, "sites": [["Ti", "1a", 0, 0, 0], ["Ta", "2c", "1/3", "2/3", 0], ["Mo", "6k", 0.3311, 0, 0.3442]]}}, "notes_on_the_results": {"notes": ["No lower state came from starting with parallel or opposed spins. The first, coarse run had moments, which died in the relaxation."]}, "run_times": {"relaxation_and_ground_state": ["The learned potential PET-MAD, first guess at the structure, which DFT may not use (9 atoms): 14 s on 4 vCPUs (AMD EPYC).", "r²SCAN single point, 9 runs (9 atoms): from 9 s (325 k-points, light settings) to 20 s (325 k-points, spin-polarised, light settings) on 4 vCPUs (AMD EPYC), summing to 2.2 min.", "r²SCAN single point, 3 runs (18 atoms, spin-polarised, light settings): from 13 s (175 k-points) to 32 s (192 k-points) on 16 vCPUs (AMD EPYC), summing to 74 s.", "r²SCAN relaxation, 3 runs (9 atoms): from 15 s (648 k-points, 5 steps) to 28 s (325 k-points, spin-polarised, 10 steps) on 16 vCPUs (AMD EPYC), summing to 65 s.", "r²SCAN single point with band energies (9 atoms, 350 k-points, bands at 185 k-points): 10 s on 16 vCPUs (AMD EPYC).", "r²SCAN single point with density of states (9 atoms, 160 k-points, 1,280-point k-mesh for the density of states): 22 s on 4 vCPUs (AMD EPYC).", "r²SCAN+SOC single point with density of states (9 atoms, 160 k-points, 1,280-point k-mesh for the density of states): 22 s on 16 vCPUs (AMD EPYC).", "Together these used 57 vCPU-minutes."]}}